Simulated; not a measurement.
{"formula": "Ta3SBr7", "space_group": "Cm", "property": "point defect", "of": {"defect": "interstitial H"}, "method": {"name": "HSE06 supercell at one k-point, with the atoms held where r²SCAN+rVV10 left them after a search in PBEsol, and corrected for its size", "program": "VASP 6.6.1, with our DFT code for the band gap and the permittivities, and pydefect 0.10.1 for the correction", "known_error": "Hydrogen's levels were 0.09 eV from measured ones on average in eight semiconductors."}, "notes": ["Charges from +1 to −1 were calculated, in a supercell of 55 atoms whose images lie 11.3 Å apart. There, at one mean-value k-point, away from Γ, VASP relaxed 15 defect structures with PBEsol, and then, with r²SCAN+rVV10, the best at each charge that the defect held. A relaxation stops, often at its first step in the second functional, once it is predicted to gain under 4 meV more in the first or 8 meV in the second, and that gain is counted. One that runs out of steps may have up to 50 meV left. The size correction (after Kumagai and Oba) uses a static permittivity of 4.7 to 8.7 by axis.", "VASP then ran HSE06 on three of the defect's structures and on the perfect cell, with the atoms held. Those are the states that were stable in r²SCAN or might become so, and the hybrid hasn't tested any other charge. The valence-band top is the perfect cell's highest level, moved by r²SCAN's step from its k-point to the true top, and the gap of 1.6 eV is HSE06's by our DFT code. These values leave out spin–orbit coupling, which hardly changes the ground state's gap.", "Only its likeliest places were calculated, so a lower one may have been missed. Only the nearest neighbours are listed, so longer bonds may be left out."], "caution": "The crystal's structure or ground state is in some doubt; see the notes after the results.", "values": {"host_band_gap_eV": 1.58, "stable_charges": [1, 0, -1], "transition_levels": [{"charges": "+1/0", "above_valence_band_eV": 0.4, "below_conduction_band_eV": 1.18}, {"charges": "0/-1", "above_valence_band_eV": 1.31, "below_conduction_band_eV": 0.28}]}, "structure": {"cell": {"a": 12.271, "b": 7.081, "c": 8.775, "beta": 133.88}, "sites": [["Ta", "2a", 0, 0, 0], ["Ta", "4b", 0.2015, 0.2007, 0.0014], ["S", "2a", -0.0016, 0, 0.7253], ["Br", "2a", 0.4367, 0, 0.2709], ["Br", "2a", 0.5209, 0, 0.7766], ["Br", "2a", 0.91, 0, 0.2203], ["Br", "4b", 0.1819, 0.2534, 0.2686], ["Br", "4b", 0.2736, 0.2463, 0.7758]], "relaxed_in": "r²SCAN+rVV10", "starting_structure": "a calculated one from the Materials Project"}, "ground_state": {"method": "r²SCAN+rVV10", "program": "our DFT code", "energy_above_hull_meV_per_atom": 0, "magnetic_order": "none"}, "notes_on_the_results": {"notes": ["As the Fermi level rises through the gap, the defect's charge goes from +1 to 0, then −1. (+1/0) lies 0.40 eV above the valence-band top and 1.18 eV below the conduction-band bottom. (0/−1) lies 1.31 eV above the valence-band top and 0.28 eV below the conduction-band bottom.", "Counting from the valence-band top, the study from r²SCAN+rVV10's energies, in the same gap, has (+1/0) at 0.42 eV; (0/−1) at 1.26 eV.", "At a charge of +1, it has 2 Ta at 1.77 Å and 1 S at 2.16 Å. At a charge of 0, with one unpaired electron and 85% of the atoms' spin on three Ta, it has 2 Ta at 1.79 Å. At a charge of −1, it has 2 Ta at 1.81 Å.", "The remaining notes are on the crystal's structure and ground state.", "At its size, the gap in r²SCAN+rVV10 is typically 20 to 40% too narrow, by our tests, and can be under half the real one."]}, "run_times": {"this_property": ["Our DFT code, r²SCAN single point, 2 runs (11 atoms): 7 s (32 k-points) and 19 s (162 k-points) on 4 vCPUs (AMD EPYC).", "Our DFT code, r²SCAN single point with band energies (11 atoms, 32 k-points, bands at 77 k-points): 11 s on 16 vCPUs (AMD EPYC).", "Our DFT code, r²SCAN single point with band energies, 2 runs (11 atoms, 32 k-points): 10 s (bands at 15 k-points) and 14 s (bands at 31 k-points) on 4 vCPUs (AMD EPYC).", "Our DFT code, HSE06 single point with band energies (11 atoms, 4×4×4 k-mesh, bands at 3 k-points): 2.9 min on 16 vCPUs (Intel Xeon).", "Our DFT code, r²SCAN single point with band energies (11 atoms, 4×4×4 k-mesh, bands at 4 k-points): 16 s on 4 vCPUs (Intel Xeon).", "Our DFT code, r²SCAN DFPT Γ-point phonons, permittivity and Born charges with their ground state (11 atoms, 100 k-points, further k-points of its own for the field's response): 1.9 min on 16 vCPUs (Intel Xeon).", "pydefect, finite-size charge corrections, 17 runs: 2 to 4 s each on 4 vCPUs (AMD EPYC), summing to 49 s.", "Its runs, timed or not, include those on the perfect crystal, and the semilocal search for the defect's structures."]}}